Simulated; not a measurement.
{"property": "capture of carriers at a defect's level", "host": "α-quartz SiO₂", "formula": "SiO2", "space_group": "P3_221", "defect": "Se on a site of O", "symbol": "Se_O", "level": "(-1/-2)", "method": "Every value is calculated by DFT, and not measured, in our plane-wave PAW DFT code. Each is under its method's name: the screened hybrid HSE06; DD-r²SCAN, which is r²SCAN with a share of 1/ε∞ = 0.417 of unscreened exact exchange; the middle-range hybrid HISS; or plain r²SCAN, whose gap is too narrow. The cell has 144 sites, on r²SCAN's lattice, with one mean-value k-point and smooth cutoffs centred on 510 eV (HSE06 and HISS) and 540 eV (DD-r²SCAN and r²SCAN). Each charge's start came from a search of many sites, shapes and spins in r²SCAN and HSE06. HSE06 relaxed those starts. To find two states that a downhill path joins, one charge's structure is then given the other charge and relaxed. Each method relaxed both states at those spins, and followed each along the line through the minima, with closed shells kept unpolarised. Lower electronic states were searched for at both minima's structures, and not at the other points. The points take a looser SCF tolerance than the default, which moved a test's energy by under 0.2 meV. Where the carrier leaves its orbital on the defect, the difference of the two curves is extended as a straight line. Levels have Kumagai and Oba's correction (Phys. Rev. B 89, 195205), and count from that method's own band edges. The ions beyond the cell are added, as a second vibration that a point charge displaces, to the relaxation energies, Huang–Rhys factors, light, barriers and cross-sections. Cross-sections follow Alkauskas, Yan and Van de Walle (Phys. Rev. B 90, 075202), on each method's anharmonic curves. All take HSE06's electron–phonon coupling with the bands within 26 meV of the edge, uncorrected for the cell's charge, and a point charge's Sommerfeld factor at HSE06's harmonic mean mass. That analysis is by our own code. There is no spin–orbit coupling, dispersion term, vibrational entropy or narrowing of the gap by vibrations.", "lab_check": {"result": "This kind missed most of the marks that were set before it was compared with measurements. Only its levels passed. The figures are HSE06's, mostly for Si, Ge and GaN, and no gate oxide or silicon nitride was checked.", "levels": "Passed in HSE06 and DD-r²SCAN, and missed in the other two. 55 of 57 were found, and missed by 0.13 eV on average (10% of the gap), and by up to 0.67. DD-r²SCAN's missed by 0.13, HISS's by 0.18 and r²SCAN's by 0.28. Differences within a host missed by 0.14 eV, which is 90% of their mean size, though those over 0.2 eV had the right sign in 93% of pairs. The only three in oxides (Ga₂O₃ and ZnO) were all about 0.4 eV too shallow (34 to 71% of their depth). HSE06's gaps of GaN and AlN are 8% too narrow, and the other hybrids' 5 to 16% too wide. Oxides' gaps may be further off.", "relaxation_energies": "Missed. 20 were too large by 0.17 eV on average (53% of the measured mean), as an offset and not a factor, and the other hybrids' were larger still. In GaN about 0.07 eV of that comes from how the measured ones are defined. Changes within a host were good to 28%, and those over 0.1 eV had the right sign in 96% of pairs. Ten phonon energies were 37% too low, largely as they leave out the ions beyond the cell.", "light": "Missed. All 16 energies were too low, by 0.45 eV on average (17%; DD-r²SCAN's missed by 12% and HISS's by 11%) and by up to 1.3 in ZnO, though changes over 0.2 eV within a host all had the right sign. Ten widths in GaN were within 11% on average, but their order was unreliable.", "cross_sections": "Missed badly. 30 of 44 got a value. The 16 that release under three times their relaxation energy were off by a median factor of 10, and by up to 10⁵. The other 14 were off by a median factor of about 6,000, and by up to 10¹⁰ or more, nearly all too low, as were all 7 at attractive centres.", "barriers": "Missed. The cross-sections' own had a value for only 11, which missed by 0.02 eV on average, or as much as their size. Of the 16 classical barriers on the curves, 8 were under 0.1 eV, and the rest were 0.12 to 2.3 eV. So a high barrier or a small cross-section here doesn't show that the real capture is slow."}, "known_error": "A random sample, of 69 levels of 25 defects, was repeated in HSE06 in a cell about twice as large, at one k-point. In gaps over 2 eV the levels moved by 0.3% of the gap on average, the relaxation energies by 1.5% of their mean and the barriers by 5% of theirs. In narrower gaps those were 1.3%, 7% and 27%, the last mostly in a few cases. Cross-sections typically moved under twofold, but at worst by over 10⁵ (in Ge). By the later, fuller set of those repeats, about one in nine distances between the minima, and one in seven Huang–Rhys factors, moved by 10% or more. Searching 26 crossings in all coordinates changed their barriers by about 20% of their mean, and lowered 5 by over 0.1 eV. In a small cell, VASP's HSE06 repeated 172 sums of the two relaxation energies to 0.3% of their mean in the wider gaps, and to 0.5% in the narrower. In one more it ended in another electronic state, and was 55% higher. A barrier that rests on an extended curve is rough. Searching 47 defects again, with three times the random moves, found a state that was over 0.1 eV lower at 5 of their 154 stable charges (3%), all in oxides.", "definitions": "Q is the mass-weighted distance along the straight line from the higher charge's minimum (x = 0) to the lower's (x = 1). A charge's relaxation energy is its energy at the other's structure above its own minimum. Its phonon energy is from the cell's curvature along Q about that minimum, and its Huang–Rhys factor counts the phonons in its relaxation. A barrier on the curves is the least classical energy at which the two states meet, with the carrier at its band's edge. Tunnelling or a crossing off the line can make a real activation energy far lower, and a repulsive centre's field adds to it. Marcus's is (released − λ)²/4λ, for the mean relaxation energy λ, where the two are within twofold. A capture is inverted if it releases more than the final charge's relaxation energy. Light's energies are vertical ones, between the level and that band's edge. They're given where they lie in the gap and both charges keep the carrier on the defect, and don't show that it glows. A width is at half height, for a Gaussian. It takes one vibration along the line for all those in the cell, and so is narrower than they would give wherever soft and stiff ones both take part. A cross-section is for direct capture by many phonons alone, into one final structure, and is the coefficient over √(3kT/m), with the density-of-states mass. It leaves out capture through excited or hydrogen-like states, other vibrations, Auger capture and light, so a real one can be far larger. The carrier is taken to be in its band, though many oxides trap holes by themselves. A host's atom between the sites, with an empty site beside it, has sometimes just swung aside by about 1 Å, with its bonds whole. A small v is a vacancy.", "notes_with_values_in_HSE06_unless_they_name_another_method": ["Some of these results are doubtful; see the notes after them."], "band_gap_eV": {"HSE06": 7.82, "DD-r²SCAN": 10.58, "HISS": 8.97, "r²SCAN": 6.61}, "level_above_valence_band_eV": {"HSE06": 5.38, "DD-r²SCAN": 7.11, "HISS": 6.13, "r²SCAN": 4.5}, "distance_between_the_minima_u½Å": {"HSE06": 3.86, "DD-r²SCAN": 3.96, "HISS": 3.88, "r²SCAN": 4.08}, "longest_move_of_an_atom_Å": {"HSE06": 0.32, "DD-r²SCAN": 0.26, "HISS": 0.29, "r²SCAN": 0.38}, "part_of_each_relaxation_energy_from_ions_beyond_the_cell_eV": 0.33, "states": [{"charge": -1, "net_spin_μB": 1, "structure_in_HSE06": "One Si lies between the sites, with 3 O at 1.66 to 1.67 Å and 1 Si at 2.47 Å. One Se lies 0.75 Å from a 2-fold site of O, with 1 Si at 2.19 Å and 1 O at 2.76 Å. A 4-fold site of Si is empty, 1.65 Å from the Si and 1.71 Å from the Se. Those two atoms are 3.32 Å apart.", "relaxation_energy_eV": {"HSE06": 0.99, "DD-r²SCAN": 1.05, "HISS": 1.04, "r²SCAN": 0.88}, "phonon_energy_meV": {"HSE06": 20, "DD-r²SCAN": 20, "HISS": 20, "r²SCAN": 17}, "Huang_Rhys_factor": {"HSE06": 36.0, "DD-r²SCAN": 38.0, "HISS": 37.0, "r²SCAN": 34.0}}, {"charge": -2, "net_spin_μB": 0, "structure_in_HSE06": "One Si lies between the sites, with 3 O at 1.63 to 1.66 Å and 1 Si at 2.42 Å. One Se lies 0.69 Å from a 2-fold site of O, with 1 Si at 2.10 Å. A 4-fold site of Si is empty, 1.71 Å from the Si and 1.72 Å from the Se. Those two atoms are 3.39 Å apart.", "relaxation_energy_eV": {"HSE06": 1.07, "DD-r²SCAN": 1.1, "HISS": 1.1, "r²SCAN": 1.02}, "phonon_energy_meV": {"HSE06": 21, "DD-r²SCAN": 21, "HISS": 21, "r²SCAN": 20}, "Huang_Rhys_factor": {"HSE06": 38.0, "DD-r²SCAN": 40.0, "HISS": 39.0, "r²SCAN": 37.0}}], "electron_capture": {"reaction": "Se_O(-1) + e⁻ → Se_O(-2)", "centre": "repulsive", "energy_released_eV": {"HSE06": 2.44, "DD-r²SCAN": 3.47, "HISS": 2.84, "r²SCAN": 2.11}, "Marcus's_barrier_eV": {"HSE06": 0.48, "DD-r²SCAN": 1.33, "HISS": 0.73, "r²SCAN": 0.35}, "emitted_light_eV": {"HSE06": 1.36, "DD-r²SCAN": 2.37, "HISS": 1.74, "r²SCAN": 1.09}, "its_width_at_0_K_eV": {"HSE06": 0.56, "DD-r²SCAN": 0.56, "HISS": 0.56, "r²SCAN": 0.55}, "absorbed_light_that_frees_the_carrier_eV": {"HSE06": 3.42, "DD-r²SCAN": 4.52, "HISS": 3.88, "r²SCAN": 2.99}, "doubts_on_the_cross_section": "A point charge overstates the repulsion of so heavy or weakly screened a carrier.", "direct_multiphonon_cross_section_at_300_K_cm²": {"HSE06": 3e-24, "DD-r²SCAN": "under 1e-24", "HISS": "under 1e-24", "r²SCAN": 4.5e-23}, "in_HSE06": {"coupling_eV_per_u½Å": 0.0039, "coupling_taken_at": "Se_O(-2)", "Sommerfeld_factor_at_300_K": 3.5e-05, "coefficient_at_300_K_cm³_per_s": 5e-17, "cross_section_cm²": {"150 K": "under 1e-24", "450 K": 4.1e-23}, "its_activation_energy_near_300_K_eV": 0.16}}, "hole_capture": {"reaction": "Se_O(-2) + h⁺ → Se_O(-1)", "centre": "attractive", "energy_released_eV": {"HSE06": 5.38, "DD-r²SCAN": 7.11, "HISS": 6.13, "r²SCAN": 4.5}, "barrier_rests_on_an_extended_curve_in": "HSE06, DD-r²SCAN, HISS and r²SCAN", "barrier_on_the_curves_eV": {"HSE06": "over 2.5", "DD-r²SCAN": "over 2.5", "HISS": "over 2.5", "r²SCAN": "over 2.5"}, "Marcus's_barrier_eV": {"HSE06": "over 2.5", "DD-r²SCAN": "over 2.5", "HISS": "over 2.5", "r²SCAN": "over 2.5"}, "emitted_light_eV": {"HSE06": 4.4, "DD-r²SCAN": 6.06, "HISS": 5.09, "r²SCAN": 3.62}, "its_width_at_0_K_eV": {"HSE06": 0.54, "DD-r²SCAN": 0.55, "HISS": 0.55, "r²SCAN": 0.52}, "absorbed_light_that_frees_the_carrier_eV": {"HSE06": 6.46, "DD-r²SCAN": 8.21, "HISS": 7.24, "r²SCAN": 5.52}, "doubts_on_the_cross_section": "In HSE06 the capture releases over three times its relaxation energy, where one vibration gives far too little, and other routes usually take over. An attractive centre often captures much faster through its hydrogen-like states.", "direct_multiphonon_cross_section_at_300_K_cm²": {"HSE06": "under 1e-24", "DD-r²SCAN": "under 1e-24", "HISS": "under 1e-24", "r²SCAN": "under 1e-24"}, "in_HSE06": {"coupling_eV_per_u½Å": 0.0063, "coupling_taken_at": "Se_O(-1)", "Sommerfeld_factor_at_300_K": 130.0}}, "agreement_between_methods": {"the_level_lies": {"in the gap's upper half": "HSE06, DD-r²SCAN, HISS and r²SCAN"}, "the_lower_barrier_on_the_curves_is": {"the electron's": "HSE06, DD-r²SCAN, HISS and r²SCAN"}, "the_electron's_capture_is": {"inverted": "HSE06, DD-r²SCAN, HISS and r²SCAN"}, "the_hole's_capture_is": {"inverted": "HSE06, DD-r²SCAN, HISS and r²SCAN"}, "range_of_λ_among_the_hybrids_as_percent_of_its_mean": 4}, "atoms_in_HSE06": {"orbital_that_takes_the_carrier": "By Löwdin's projections at x = 0.5 and one k-point, which can make like atoms differ, it has 78% on Se1 (mostly p), and 0% on the half of the atoms that is furthest from the defect.", "bonds_and_near_distances_that_change_most_Å_from_-1_to_-2": ["Si2–Se1 2.192 → 2.097", "Si3–Si1 2.475 → 2.419", "O8–Si2 1.612 → 1.650", "Si3–O4 1.665 → 1.699", "Si2–O7 1.615 → 1.647", "O5–Si3 1.690 → 1.719"], "columns": "atom | place at x = 0, in Å from the defect's middle | move to x = 1, in Å | moments at x = 0 and 1, in μB | Bader charges likewise", "nearest_atoms": ["Se1 | -0.97 1.05 -0.86 | 0.00 -0.04 -0.07 | 0.75 0.00 | -0.65 -1.33", "Si1 | 1.10 -0.91 0.83 | 0.03 -0.01 0.08 | 0.01 0.00 | 1.96 2.03", "O1 | 1.34 -0.45 -0.74 | 0.21 -0.12 0.12 | 0.05 0.00 | -1.67 -1.70", "O2 | -0.37 -1.69 0.76 | 0.07 -0.07 0.08 | 0.02 0.00 | -1.68 -1.69", "O3 | 0.64 0.50 1.59 | 0.03 -0.01 0.05 | 0.01 0.00 | -1.69 -1.69", "Si2 | -2.74 0.13 -1.79 | 0.04 0.02 0.01 | 0.05 0.00 | 3.17 3.12", "Si3 | 3.08 -2.00 1.82 | 0.02 0.06 0.04 | 0.01 0.00 | 3.17 3.08", "O4 | 2.92 -0.82 2.97 | 0.24 0.20 -0.07 | 0.00 0.00 | -1.69 -1.68", "O6 | -3.48 1.38 -2.48 | -0.17 -0.13 -0.03 | 0.02 0.00 | -1.69 -1.70", "O7 | -3.72 -0.53 -0.69 | 0.01 -0.03 0.00 | 0.00 0.00 | -1.68 -1.68", "O8 | -2.42 -1.02 -2.87 | -0.07 -0.01 -0.03 | 0.01 0.00 | -1.68 -1.69"]}, "curves_in_HSE06": {"columns": "x | Q in u½Å | the cell's energy in eV above its own minimum, of Se_O(-1) | of Se_O(-2). Brackets mark a point that the curve leaves out, as one charge's electrons are changing their state there or before it, and a dash one that wasn't obtained.", "points": ["-1.67 | -6.47 | 2.628 | 5.732", "-1.28 | -4.94 | 1.429 | 4.037", "-0.88 | -3.40 | 0.628 | 2.671", "-0.45 | -1.75 | 0.156 | 1.570", "0.00 | 0.00 | 0.000 | 0.742", "0.25 | 0.97 | 0.043 | 0.421", "0.50 | 1.93 | 0.168 | 0.190", "0.75 | 2.90 | 0.372 | 0.049", "1.00 | 3.86 | 0.654 | 0.000", "1.43 | 5.51 | 1.328 | 0.154", "1.83 | 7.08 | 2.230 | 0.623", "2.22 | 8.58 | (3.382) | 1.424", "2.61 | 10.09 | – | 2.623"]}, "host_crystal": {"primitive_cell_Å": ["4.9192 0.0000 0.0000", "-2.4596 4.2602 0.0000", "0.0000 0.0000 5.4160"], "supercell_matrix": [[-2, 1, 0], [-2, -3, 0], [2, 1, 2]], "nearest_image_Å": 13, "means_over_directions_in_r²SCAN": {"optical_permittivity": 2.4, "static_permittivity": 4.5, "mean_longitudinal_optical_phonon_meV": 124}, "masses_of_one_band_and_valley_in_HSE06": {"electron": {"density_of_states": 0.49, "harmonic_mean": 0.49}, "hole": {"density_of_states": 4.2, "harmonic_mean": 3.0}}}, "notes_on_the_results": {"notes_with_values_in_HSE06_unless_they_name_another_method": ["This Se_O(-1) lies 1.36 eV above the lowest that was found at that charge, and so is metastable. The level between the two charges' lowest states is at 6.74 eV from the valence band's edge.", "Se_O(-1) is never the lowest charge (a negative U), by at least 0.62 eV: 0 and -2 are equal at 7.36 eV from the valence band's edge.", "A level that involves a strongly relaxed state can depend on the cell. "]}, "run_times": ["HSE06 relaxation and search for lower electronic states in our DFT code, 4 runs (144 atoms): 19 to 38 s each on one H100.", "HSE06 in our DFT code: both charges' relaxations, the points of both curves, and the searches for lower electronic states (144 atoms): 129 s on one H100.", "HSE06 relaxation of the perfect supercell, and band edges in the primitive cell, in our DFT code (144 atoms): 15 s on one H200.", "HSE06 electron–phonon couplings with the band edges in our DFT code (144 atoms): 119 s on one H100.", "DD-r²SCAN in our DFT code: both charges' relaxations, the points of both curves, and the searches for lower electronic states (144 atoms): 213 s on one H100.", "DD-r²SCAN relaxation of the perfect supercell, and band edges in the primitive cell, in our DFT code (144 atoms): 14 s on one H200.", "HISS in our DFT code: both charges' relaxations, the points of both curves, and the searches for lower electronic states (144 atoms): 208 s on one H100.", "HISS relaxation of the perfect supercell, and band edges in the primitive cell, in our DFT code (144 atoms): 24 s on one H200.", "r²SCAN in our DFT code: both charges' relaxations, the points of both curves, and the searches for lower electronic states (144 atoms): 386 s on 32 vCPUs (AMD EPYC).", "r²SCAN relaxation of the perfect supercell, and band edges in the primitive cell, in our DFT code (144 atoms): 10 s on 32 vCPUs (AMD EPYC)."]}